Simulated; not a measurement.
{"material": "amorphous SiO₂/largely crystalline HfO₂ with an oxide layer of 50% Ga and 50% Po", "family": "dipole layers between amorphous silica and largely crystalline hafnia", "design": {"dopant": "Ga", "codopant": "Po", "share": 50}, "added_cations_1e14_per_cm2": {"Ga": 3.63, "Po": 3.63}, "method": "Learned potentials made this structure. NEP89 quenched the two films, and PET-MAD relaxed them, and then, with every mass set to 25 u, melted the middle of the stack at 5000 K, held it at 3200 K for 4.5 ps, cooled it to 1400 K in 9 ps and then to 100 K, and relaxed it. r²SCAN at 500 eV (PAW, Γ point, dipole correction) then relaxed it for up to 12 steps, towards 0.12 eV/Å. Atoms tagged 0 stayed where the potentials put them, and those tagged 2 moved as one body. The undoped stacks' and crystalline oxides' values were calculated beforehand in the DFT code, with the same PAW files. A threshold shift is the vacuum step of a blank, which is the same stack with a layer of HfO₂, less this stack's.", "check_against_measurements": "This method missed its check: for six elements, differences between mean shifts were 0.32 V off, where 0.25 was allowed and predicting no change gives 0.44. That supports a large change's direction, and not its size. The other quantities are unchecked. No measured shift was compared for Ga. No measured shift was compared for Po.", "limits": "There is no silicon channel, gate metal or fixed charge, and the layer was put at the interface by hand. The potentials have no explicit long-range electrostatics. PET-MAD's energies favour large dipoles more than r²SCAN's do, so it probably exaggerates differences between layers. The slab's free faces can set its gap. The melt's height is fixed by an assumed volume for each oxide, which the added thickness mostly repeats.", "note": "This is one small glass. Its step scatters from glass to glass by 0.6 to 1.2 V, depending on the layer, so only the mean of many is a prediction. A state's shares are as the DFT code divides it among the atoms, and another division would give other shares.", "zero_of_the_shifts": "The blank only adds HfO₂ to HfO₂, which should shift nothing, yet its vacuum step lies 0.26 ± 0.05 V from that of the stack with no layer, for an unknown cause. So the zero of these shifts is unsure by about that much, and those from the blank were mostly more negative than the measured ones.", "threshold_shift_of_all_cells_V": {"mean": -0.516, "standard_error": 0.066, "cells": 127, "mean_from_the_stack_with_no_layer": -0.252}, "r2SCAN": {"vacuum_step_hafnia_less_silica_eV": -0.548, "slab_gap_eV": 2.39, "highest_filled_state_shares": {"O": 0.94, "Si": 0.0, "Hf": 0.05, "Ga": 0.01, "Po": 0.0}, "lowest_empty_state_shares": {"O": 0.47, "Si": 0.01, "Hf": 0.03, "Ga": 0.0, "Po": 0.49}, "threshold_shift_V": -0.542, "largest_force_left_eV_per_angstrom": 0.03, "dopants": {"Ga": {"effective_coordination_number": 4.52, "oxygen_bond_angstrom": 1.91, "share_of_its_oxygens_on_Si": 0.0, "share_of_its_oxygens_on_Hf": 0.94}, "Po": {"effective_coordination_number": 3.7, "oxygen_bond_angstrom": 2.067, "share_of_its_oxygens_on_Si": 0.36, "share_of_its_oxygens_on_Hf": 0.5}}, "Si_O_Si_bridges": 44, "oxygens_on_one_Si": 8, "O_O_bonds": 0}, "structure_from_the_learned_potentials": {"cell_angstrom": [10.5, 10.5, 29.0], "elements": "O O O Si O O Si Si O O O O O O Si O O Si Si O O O Si O O Si Si Si Si O O O Si Si O O O O O O O O O Si O Si O O O O O O Si Si Si O Si O Si O Si O O Si O Si Si O O O O O O O Hf Hf O O O Hf O O O Hf O Hf Hf O O O O Hf O Hf O O Hf O Hf O Hf O O Hf O Hf O O O O O O Hf O O O O Hf Hf Hf O O O O O Hf O Hf O O O Hf Hf Hf O O Hf O Hf O O O O O O Ga Po O O O O O O O O Ga O Po Po Ga O Po O O O Ga", "tags": "0101010001001100011110011111000000101000011100110011001110000000111100112121111221111222211111112111122221221222211122112221111212112112212211211111111111111111111111", "positions_angstrom": [[1.491, 1.993, 8.727], [3.867, 1.784, 10.06], [9.067, 2.102, 5.221], [6.627, 8.899, 10.425], [9.126, 8.83, 7.379], [2.471, 2.335, 12.495], [10.117, 4.784, 8.103], [3.852, 3.66, 6.39], [1.049, 8.034, 7.445], [5.192, 8.49, 9.949], [8.272, 7.332, 5.378], [5.706, 0.946, 7.948], [8.281, 1.056, 12.19], [0.292, 10.216, 8.586], [5.2, 6.271, 7.005], [8.322, 10.027, 5.183], [3.523, 3.583, 7.95], [0.779, 0.808, 9.628], [2.327, 3.899, 11.91], [0.746, 4.35, 12.135], [7.558, 7.581, 10.578], [2.605, 4.09, 5.478], [10.39, 8.672, 8.381], [9.014, 8.949, 12.225], [8.809, 3.591, 11.504], [8.654, 2.034, 10.96], [7.868, 10.061, 12.72], [9.941, 4.772, 11.249], [1.323, 4.971, 5.852], [8.034, 4.657, 5.575], [4.728, 7.453, 5.999], [4.507, 6.543, 8.452], [7.152, 0.854, 8.699], [3.943, 8.838, 6.295], [2.75, 8.083, 10.223], [4.949, 4.838, 6.3], [10.19, 4.799, 9.679], [9.481, 3.463, 7.399], [6.614, 1.457, 5.502], [8.233, 0.871, 7.48], [0.058, 4.29, 5.113], [7.332, 9.92, 9.41], [3.732, 8.591, 14.689], [3.943, 7.937, 9.115], [1.112, 4.947, 7.48], [1.286, 8.006, 5.833], [10.06, 1.585, 10.356], [1.526, 10.424, 10.788], [4.82, 10.1, 5.868], [6.773, 6.34, 7.266], [7.47, 1.986, 9.83], [10.071, 8.007, 9.841], [9.26, 3.594, 5.782], [5.319, 1.043, 6.358], [2.891, 2.79, 9.227], [1.907, 8.431, 12.698], [2.175, 8.212, 14.346], [9.29, 6.03, 7.463], [9.034, 8.709, 5.754], [0.013, 8.662, 5.105], [8.076, 6.075, 6.382], [2.578, 8.879, 5.444], [1.52, 6.485, 5.355], [8.101, 0.973, 5.857], [6.384, 7.497, 14.096], [2.43, 9.211, 11.391], [9.091, 7.72, 11.126], [9.472, 6.25, 11.74], [3.565, 8.89, 7.874], [4.25, 2.17, 5.962], [4.627, 4.992, 18.557], [7.178, 5.031, 14.064], [6.95, 5.453, 23.189], [0.187, 10.446, 17.54], [4.238, 5.69, 23.289], [4.251, 10.499, 19.281], [8.746, 2.205, 17.728], [8.857, 1.906, 14.757], [2.232, 5.031, 17.36], [4.354, 1.787, 23.328], [8.262, 0.338, 23.331], [3.551, 3.01, 16.481], [0.934, 2.492, 18.107], [6.168, 3.707, 18.162], [0.983, 7.588, 17.611], [7.019, 7.38, 22.502], [1.455, 3.646, 21.72], [5.316, 7.403, 23.722], [0.035, 3.57, 23.308], [6.523, 9.658, 11.858], [0.418, 10.254, 20.128], [5.589, 9.17, 15.089], [7.206, 5.443, 17.665], [1.217, 6.143, 18.859], [8.366, 1.475, 20.949], [3.37, 4.78, 12.737], [9.612, 9.16, 23.124], [4.607, 8.569, 18.685], [4.641, 6.732, 19.57], [8.745, 7.806, 18.383], [9.686, 1.21, 19.367], [8.078, 8.138, 23.895], [8.365, 6.263, 21.358], [9.228, 5.19, 22.882], [5.745, 2.037, 21.895], [10.209, 8.651, 16.532], [2.768, 2.197, 22.247], [4.948, 5.477, 21.474], [3.444, 0.421, 17.294], [2.383, 5.103, 22.726], [3.032, 0.079, 23.488], [8.537, 9.094, 21.414], [6.44, 3.959, 21.74], [4.701, 0.771, 14.406], [3.472, 9.8, 21.102], [2.127, 4.287, 19.92], [10.311, 6.85, 23.368], [4.227, 9.017, 22.958], [6.944, 9.021, 18.267], [7.458, 6.321, 15.799], [4.685, 3.737, 23.803], [5.546, 0.098, 23.448], [8.073, 3.377, 22.787], [8.684, 4.457, 16.047], [0.035, 7.242, 20.156], [8.372, 6.047, 19.318], [7.189, 4.146, 19.911], [9.439, 1.882, 22.665], [1.039, 9.068, 15.101], [0.26, 0.432, 23.276], [6.608, 7.223, 19.597], [3.005, 3.231, 18.51], [6.882, 0.197, 21.823], [7.798, 1.063, 16.213], [7.338, 10.135, 14.237], [2.931, 7.43, 23.184], [1.741, 0.301, 21.755], [9.105, 7.223, 15.592], [1.347, 6.908, 21.977], [5.852, 8.851, 21.555], [0.322, 2.026, 21.104], [0.116, 5.152, 21.387], [0.889, 8.876, 22.091], [0.521, 3.59, 15.572], [6.166, 0.046, 19.684], [9.701, 8.855, 19.874], [4.292, 1.384, 12.212], [2.564, 1.238, 19.569], [5.958, 10.462, 16.698], [4.72, 5.484, 15.136], [2.512, 3.966, 10.306], [8.388, 9.752, 16.669], [8.518, 10.158, 19.106], [9.986, 4.99, 18.504], [6.345, 7.911, 16.578], [4.606, 1.48, 16.146], [6.263, 2.478, 16.526], [2.653, 4.771, 15.338], [5.477, 5.842, 13.295], [1.723, 0.736, 17.856], [3.786, 9.981, 11.912], [9.389, 3.779, 14.318], [1.929, 6.638, 14.711], [2.696, 6.865, 20.202], [4.821, 2.392, 18.946], [10.069, 3.58, 17.265]]}, "structure_after_r2SCAN": {"cell_angstrom": [10.5, 10.5, 29.0], "elements": "O O O Si O O Si Si O O O O O O Si O O Si Si O O O Si O O Si Si Si Si O O O Si Si O O O O O O O O O Si O Si O O O O O O Si Si Si O Si O Si O Si O O Si O Si Si O O O O O O O Hf Hf O O O Hf O O O Hf O Hf Hf O O O O Hf O Hf O O Hf O Hf O Hf O O Hf O Hf O O O O O O Hf O O O O Hf Hf Hf O O O O O Hf O Hf O O O Hf Hf Hf O O Hf O Hf O O O O O O Ga Po O O O O O O O O Ga O Po Po Ga O Po O O O Ga", "tags": "0101010001001100011110011111000000101000011100110011001110000000111100112121111221111222211111112111122221221222211122112221111212112112212211211111111111111111111111", "positions_angstrom": [[1.491, 1.993, 8.727], [3.881, 1.838, 10.042], [9.067, 2.102, 5.221], [6.636, 8.904, 10.377], [9.126, 8.83, 7.379], [2.413, 2.319, 12.428], [10.117, 4.784, 8.103], [3.852, 3.66, 6.39], [1.049, 8.034, 7.445], [5.201, 8.491, 9.91], [8.272, 7.332, 5.378], [5.706, 0.946, 7.948], [8.307, 1.052, 12.13], [0.28, 10.222, 8.552], [5.2, 6.271, 7.005], [8.322, 10.027, 5.183], [3.523, 3.583, 7.95], [0.748, 0.829, 9.585], [2.27, 3.882, 11.872], [0.704, 4.351, 12.133], [7.554, 7.581, 10.552], [2.605, 4.09, 5.478], [10.39, 8.672, 8.381], [8.942, 8.954, 12.233], [8.778, 3.61, 11.461], [8.64, 2.051, 10.928], [7.798, 10.102, 12.675], [9.919, 4.784, 11.233], [1.323, 4.971, 5.852], [8.034, 4.657, 5.575], [4.728, 7.453, 5.999], [4.507, 6.543, 8.452], [7.152, 0.854, 8.699], [3.943, 8.838, 6.295], [2.754, 8.108, 10.21], [4.949, 4.838, 6.3], [10.188, 4.815, 9.672], [9.481, 3.463, 7.399], [6.614, 1.457, 5.502], [8.233, 0.871, 7.48], [0.058, 4.29, 5.113], [7.359, 9.905, 9.356], [3.514, 8.779, 14.625], [3.942, 7.94, 9.109], [1.112, 4.947, 7.48], [1.286, 8.006, 5.833], [10.034, 1.628, 10.285], [1.529, 10.486, 10.73], [4.82, 10.1, 5.868], [6.773, 6.34, 7.266], [7.44, 1.996, 9.817], [10.065, 8.031, 9.85], [9.26, 3.594, 5.782], [5.319, 1.043, 6.358], [2.874, 2.799, 9.217], [1.78, 8.521, 12.593], [1.97, 8.386, 14.251], [9.29, 6.03, 7.463], [9.034, 8.709, 5.754], [0.013, 8.662, 5.105], [8.076, 6.075, 6.382], [2.578, 8.879, 5.444], [1.52, 6.485, 5.355], [8.101, 0.973, 5.857], [6.129, 7.767, 13.983], [2.413, 9.275, 11.34], [9.072, 7.739, 11.13], [9.459, 6.262, 11.731], [3.565, 8.89, 7.874], [4.25, 2.17, 5.962], [4.454, 5.344, 18.363], [6.908, 5.286, 13.914], [6.832, 5.89, 23.014], [0.029, 10.765, 17.281], [4.119, 6.127, 23.114], [4.119, 10.858, 19.128], [8.549, 2.569, 17.567], [8.526, 2.288, 14.555], [2.015, 5.304, 17.198], [4.236, 2.224, 23.154], [8.143, 0.775, 23.156], [3.322, 3.245, 16.33], [0.72, 2.81, 17.989], [6.011, 4.08, 17.99], [0.802, 7.852, 17.381], [6.901, 7.817, 22.328], [1.337, 4.083, 21.545], [5.198, 7.84, 23.547], [-0.083, 4.007, 23.134], [6.491, 9.716, 11.763], [0.324, 10.674, 19.89], [5.369, 9.433, 15.002], [7.001, 5.836, 17.513], [1.047, 6.491, 18.715], [8.233, 1.912, 20.775], [3.343, 4.725, 12.694], [9.494, 9.597, 22.949], [4.477, 8.941, 18.542], [4.497, 7.084, 19.387], [8.614, 8.174, 18.218], [9.534, 1.62, 19.219], [7.96, 8.575, 23.721], [8.246, 6.7, 21.183], [9.11, 5.626, 22.708], [5.627, 2.473, 21.721], [10.004, 8.963, 16.385], [2.65, 2.633, 22.072], [4.83, 5.914, 21.299], [3.254, 0.689, 17.169], [2.265, 5.539, 22.551], [2.914, 0.516, 23.313], [8.419, 9.53, 21.239], [6.321, 4.395, 21.566], [4.508, 0.976, 14.31], [3.338, 10.215, 20.929], [1.992, 4.669, 19.737], [10.193, 7.286, 23.194], [4.109, 9.454, 22.784], [6.805, 9.389, 18.146], [7.244, 6.666, 15.647], [4.567, 4.174, 23.628], [5.427, 0.534, 23.274], [7.954, 3.814, 22.612], [8.476, 4.818, 15.934], [-0.06, 7.674, 19.972], [8.194, 6.428, 19.16], [7.043, 4.539, 19.726], [9.321, 2.319, 22.491], [0.814, 9.286, 14.906], [0.142, 0.869, 23.101], [6.468, 7.606, 19.451], [2.836, 3.554, 18.373], [6.763, 0.634, 21.648], [7.608, 1.404, 16.092], [7.16, 10.307, 14.13], [2.813, 7.867, 23.01], [1.623, 0.737, 21.58], [8.874, 7.562, 15.385], [1.229, 7.344, 21.802], [5.734, 9.288, 21.381], [0.2, 2.448, 20.929], [0.003, 5.59, 21.193], [0.771, 9.313, 21.917], [0.28, 3.862, 15.424], [6.036, 0.445, 19.492], [9.585, 9.269, 19.711], [4.241, 1.442, 12.186], [2.432, 1.637, 19.394], [5.773, 10.804, 16.563], [4.477, 5.753, 15.08], [2.429, 3.972, 10.268], [8.181, 10.088, 16.518], [8.392, 10.549, 18.936], [9.804, 5.342, 18.366], [6.171, 8.243, 16.467], [4.431, 1.751, 16.069], [6.059, 2.816, 16.356], [2.416, 4.968, 15.227], [5.195, 6.11, 13.252], [1.534, 1.036, 17.749], [3.767, 10.033, 11.881], [9.138, 4.131, 14.227], [1.714, 6.809, 14.56], [2.565, 7.231, 20.004], [4.676, 2.767, 18.779], [9.898, 3.932, 17.143]]}, "run_times": ["melt and quench of 2 cells with the learned potential PET-MAD, 64 runs (166 atoms): 2,006 to 6,921 s each on 4 vCPUs (AMD EPYC, Intel Xeon).", "r²SCAN relaxation, 128 runs (166 atoms): 451 to 1,874 s each on 16 vCPUs (AMD EPYC, Intel Xeon).", "HSE06 single point, 4 runs (166 atoms): 658 to 1,834 s each on 16 vCPUs (AMD EPYC, Intel Xeon)."]}